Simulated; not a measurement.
{"formula": "TiCoAs", "space_group": "Pnma", "property": "vacancy", "of": {"defect": "Ti vacancy", "charge": 0}, "method": {"name": "r²SCAN supercell, relaxed in a fixed cell", "program": "dft", "known_error": "In 25 pure metals the vacancy's energy was 0.3 eV from the measured one on average and up to 1.1 eV off; no alloy or metallic compound was checked, and of magnetic compounds only two oxides, whose O vacancies were 0.3 and 0.9 eV too high."}, "notes": ["It is in a supercell of 48 atoms that repeats every 9.3 Å.", "In the compound the chemical potential of Ti is at most its element's, and wherever it is lower, the vacancy costs less by as much.", "The remaining notes are on the crystal's structure and ground state.", "r²SCAN puts the magnetic metals Cr, Fe and Co too low in energy beside many of their compounds, so one that has been made can seem unstable, most of all where that element is among its competing phases."], "caution": "Some of these results are doubtful; see the notes after them.", "structure": {"cell": {"a": 6.2, "b": 3.679, "c": 6.989}, "sites": [["Ti", "4c", 0.0242, 0.25, 0.1846], ["Co", "4c", 0.1362, 0.25, 0.5623], ["As", "4c", 0.2614, 0.25, 0.8803]], "relaxed_in": "r²SCAN", "starting_structure": "a calculated one from the Materials Cloud three-dimensional crystals database, as copied in the data set Massive Atomic Diversity"}, "values": {"formation_energy_with_its_atom_put_in_its_element_eV": 2.5, "the_same_with_no_atom_moved_eV": 2.79, "element_as": "ω-Ti (space group P6/mmm, lower in r²SCAN than its usual form)", "change_of_net_moment_muB": null}, "ground_state": {"method": "r²SCAN", "program": "dft", "energy_above_hull_meV_per_atom": 95, "magnetic_order": "none"}, "notes_on_the_results": {"notes": ["Those differ slightly, which adds to the error of any difference between the runs, and can by itself fail a check.", "Relaxing moves the nearest atoms: 5 As by 0.09 Å inwards on average; 6 Co by 0.04 Å outwards on average.", "A learned potential (PET-OMat) gave DFT its first guess, and found no other low minimum by pushing the atoms around this vacancy.", "It came out with a moment of 3.4 μB, which isn't settled, since r²SCAN gives false moments to some non-magnetic metals.", "The remaining notes are on the crystal's structure and ground state.", "The crystal lies 95 meV per atom above another structure of this formula, one built by analogy with a form of TiCoSb, in space group F-43m."]}, "run_times": {"this_property": ["The learned potential PET-OMat, relaxations of a supercell with a vacancy (47 atoms, 1 defect position): 39 s on 16 vCPUs (AMD EPYC).", "r²SCAN relaxation in a fixed cell, 3 runs (3×3×3 k-mesh, 4 steps): from 46 s (47 atoms) to 4.0 min (47 atoms, spin-polarised) on 16 vCPUs (Intel Xeon), summing to 5.8 min.", "r²SCAN single point, 5 runs: from 38 s (12 atoms, 864 k-points) to 11 min (47 atoms, 6×6×6 k-mesh, spin-polarised) on 16 vCPUs (Intel Xeon), summing to 18 min.", "r²SCAN single point (12 atoms, 108 k-points): 19 s on 4 vCPUs (Intel Xeon).", "r²SCAN single point, with its SCF unconverged (47 atoms, 3×3×3 k-mesh, spin-polarised): 24 min on 16 vCPUs (Intel Xeon).", "r²SCAN single point (47 atoms, 3×3×3 k-mesh, spin-polarised): 25 min on 32 vCPUs (Intel Xeon).", "Together these used 26 vCPU-hours.", "Its runs, timed or not, include those on the perfect crystal, but not any shared ones behind its element's energy."]}}